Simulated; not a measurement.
{"formula": "Li2YZrF8", "space_group": "I-4", "property": "relaxed structure and formation energy", "method": {"name": "r²SCAN", "program": "dft", "known_error": "On oxides and halides in our tests, it missed measured formation enthalpies by 0.07 eV per atom and volumes by 1% on average. Its competing phases and elements may have used any of our builds. Put on one zero, their energies agreed within 0.13 meV per atom in nine of ten, but about one magnetic run in fifty ended in another state."}, "notes": ["A learned potential took the relaxation's first steps, and DFT finished it. No distortion of lower symmetry was looked for, except any that an order of spins or orbitals brings, so the crystal may be unstable against one.", "The hull is built from a list of measured and predicted phases of these elements, in the same method. Most of those were relaxed by a learned potential and then loosely by DFT, which in a few left the potential's cell as it was.", "In our tests the cohesive energies of 22 transition metals missed by 0.4 eV per atom on average, and a compound carries its elements' errors in proportion.", "A label such as Li1 counts that element's sites, in the structure's order.", "The formation energy is relative to bcc Li, hcp Y (ferromagnetic in r²SCAN, unlike the real metal; the moments lower that metal by about 40 meV per Y atom), ω-Zr (lower in r²SCAN than its usual form) and F₂ molecules.", "Our list of phases has no other structure of this formula, so none was compared.", "r²SCAN can choose the wrong magnetic order, or give one to a crystal that really has none."], "caution": "Some of these results are doubtful; see the notes after them.", "values": {"formation_energy_eV_per_atom": -3.795, "energy_above_hull_meV_per_atom": 44, "cohesive_energy_eV_per_atom": 5.46, "band_gap_eV": 1.4, "gap_is_direct": true, "least_direct_gap_eV": 1.4, "density_g_per_cm3": 4.13, "volume_Å3_per_atom": 11.59, "magnetic_order": "ferromagnetic", "kind_of_order_is_decided_in_this_method": false, "net_moment_μB_per_formula_unit": 1.0, "dimensions_of_bonding": 3, "is_polar": false, "nearest_neighbours_Å": {"Li–F": 1.88, "Zr–F": 2.21, "Y–F": 2.26}, "neighbours": {"Li1": "4 F at 1.89 Å [LiF₄ tetrahedron, angles 103 to 124°]", "Li2": "4 F at 1.88 Å [LiF₄ tetrahedron, angles 103 to 124°]", "Y": "8 F (4 at 2.26 and 4 at 2.27 Å) [YF₈ triangular dodecahedron]", "Zr": "8 F (4 at 2.21 and 4 at 2.24 Å) [ZrF₈ triangular dodecahedron]", "F1": "1 Li at 1.89 Å, 1 Zr at 2.21 Å and 1 Y at 2.26 Å", "F2": "1 Li at 1.88 Å, 1 Zr at 2.24 Å and 1 Y at 2.27 Å"}, "shortest_distances_of_other_pairs_Å": {"Li–Y": 3.63, "Li–Zr": 3.63, "Li–Li": 3.68, "Y–Zr": 3.68}, "lowest_mixture_of_other_formulas": [{"formula": "Li2ZrF6", "space_group": "P2_1/c", "share_of_atoms": 0.562, "formation_energy_eV_per_atom": -3.692, "structure_is_from": "the Materials Project"}, {"formula": "LiYF4", "space_group": "I4_1/a", "share_of_atoms": 0.25, "formation_energy_eV_per_atom": -4.058, "structure_is_from": "the Materials Project"}, {"formula": "YF3", "space_group": "Pnma", "share_of_atoms": 0.167, "formation_energy_eV_per_atom": -4.486, "structure_is_from": "the Materials Project"}, {"formula": "Zr", "share_of_atoms": 0.021}], "energy_above_that_mixture_meV_per_atom": 44}, "structure": {"cell": {"a": 5.131, "c": 10.564}, "sites": [["Li", "2a", 0, 0, 0], ["Li", "2c", 0, 0.5, 0.25], ["Y", "2b", 0, 0, 0.5], ["Zr", "2d", 0, 0.5, 0.75], ["F", "8g", 0.1552, 0.2863, 0.9156], ["F", "8g", 0.1676, 0.7763, 0.3337]], "relaxed_in": "r²SCAN", "before_relaxation": {"source": "a calculated one from the Alexandria database", "space_group": "I-4", "cell": {"a": 5.224, "c": 10.682}, "sites": [["Li", "2a", 0, 0, 0], ["Li", "2c", 0, 0.5, 0.25], ["Y", "2b", 0, 0, 0.5], ["Zr", "2d", 0, 0.5, 0.75], ["F", "8g", 0.1573, 0.2878, 0.9152], ["F", "8g", 0.1699, 0.7776, 0.3343]]}}, "notes_on_the_results": {"notes": ["The lowest orders that were compared lie within 1 meV per magnetic atom of each other, so in this method the crystal would order only below about 10 K, if at all, unless other pairs of spins couple more strongly.", "Through its 4 F, each Li shares corners with 4 Y and 4 Zr. Through its 8 F, Y shares edges with 4 Zr, and corners with 8 Li. Through its 8 F, Zr shares edges with 4 Y, and corners with 8 Li.", "The magnetic order is undecided, since the lowest states are too close to rank with confidence.", "The band gap is direct, at Γ. Both edges of the gap belong to the majority spin.", "Without a U, the gap in r²SCAN of a compound with moments on an open d shell can be several times too narrow."]}, "run_times": {"relaxation_and_ground_state": ["The learned potential PET-MAD, first guess at the structure, which DFT may not use (12 atoms): 13 s on 4 vCPUs (AMD EPYC).", "r²SCAN single point, 6 runs: from 7 s (12 atoms, 75 k-points, light settings) to 42 s (24 atoms, 64 k-points, spin-polarised, light settings) on 4 vCPUs (Intel Xeon), summing to 2.2 min.", "r²SCAN single point, 3 runs (24 atoms, spin-polarised): from 17 s (64 k-points, light settings) to 19 s (150 k-points) on 16 vCPUs (Intel Xeon), summing to 54 s.", "r²SCAN relaxation (12 atoms, 75 k-points, spin-polarised, 6 steps): 9 s on 16 vCPUs (Intel Xeon).", "r²SCAN single point with band energies, 2 runs (12 atoms, 300 k-points, spin-polarised): 12 s (bands at 81 k-points) and 12 s (bands at 3 k-points) on 16 vCPUs (Intel Xeon).", "Together these used 33 vCPU-minutes."]}}